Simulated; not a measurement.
{"conductor": "NiAl (CsCl type)", "space_group": "Pm-3m (221)", "shape": "a free-standing (110) film", "atoms_in_the_bare_cut's_repeat": "Al3Ni3", "cover_on_the_upper_face": "N", "nominal_thickness_nm_at_r²SCAN's_lattice": 0.61, "series": ["The (110) films of NiAl (CsCl type), with N on the upper face", "Covers on the 0.61 nm (110) film of NiAl (CsCl type)"], "about": "The ballistic conductance counts the channels that are open along the current, with the atoms at rest. It's the most that this perfect periodic structure could pass, with ideal contacts, and isn't a resistivity: a real line conducts far less once it's longer than a mean free path, and roughness can scatter its surface's states most.", "method": "Plane-wave PAW DFT in VASP, in r²SCAN, PBEsol and RPBE, at 450 eV, with the datasets N, Al and Ni, about 13 Å of vacuum and no dipole correction. The structure is r²SCAN's, and in PBEsol and RPBE it's scaled evenly to that method's own bulk volume, without being relaxed again. The self-consistent run, which gives the work function, has a Gaussian smearing of 0.06 eV, and k-points that span 60 Å or more. In its fixed potential we took the bands and their slopes at 591 k-points in r²SCAN, on a mesh that is 2 times as fine near the Fermi level. Our own script then continued each level linearly across its cell of that mesh, found the chemical potential at 300 K, and averaged the number of open channels over the electrons' energies. The bulk's values are calculated likewise, along the same direction. The nominal thickness is that of a layer that holds the conductor's atoms at the bulk's mean volume for an atom. The adsorption energy is over the bare film and half of a molecule of N2, at 0 K and with no zero-point energy, so a negative one binds. 1 fΩ m² is 10⁻¹⁵ Ω m², and one quantum is 77.5 µS.", "structure_found_by": "It's a flat cut through the crystal. It keeps r²SCAN's bulk lattice along its plane, in the shortest repeat. PBEsol relaxed all its atoms, both as cut and from a shaken start with no symmetry. The shaken one ended no lower, to within 4 meV, so r²SCAN then relaxed the other. Longer repeats and other packings weren't searched, so it needn't be the lowest form, and a real film might reconstruct or break up. One N atom in each repeat was then set on the upper face at 6 places in turn, and the whole film was shaken and relaxed in PBEsol. Those ended up to 0.39 eV apart, and r²SCAN relaxed the lowest, in any symmetry that it nearly had and that cost it no energy. Other coverages, other orders and starts beneath the face weren't tried. The cover has one atom in each repeat of the bare film, or 8.6 per nm². It's perfectly ordered, so it changes the bands but scatters nothing. Its atoms lie 2.9 Å apart, in rows that are 4.0 Å apart and run at 0° to [001] and 90° to [1-10]. r²SCAN's relaxation has 0.1 eV of smearing, and k-points that span 40 Å or more. With those it also tried a start with parallel moments and one with mixed signs. No moment of 0.1 μB stayed that lowers the cell by 3 meV, so the final runs start with no spin.", "tests": "Our sums gave free electrons' exact conductance within 1% in one, two and three dimensions, but they can miscount at a node or a small gap, usually upwards, unless the mesh there is very fine. Several metals' bulk conductances are within about 1% of those that a second code, our DFT code, gave by another method, and CoSi's and CuAl2's within 3%. A finer mesh moved most tested bulks' by at most about 1%. In seven films, of Cu, Ru, Mo, NiAl, MoP, CoSi and NbAs, a cutoff of 600 eV, 5 Å more vacuum, denser k-points or a finer mesh for the bands moved r²SCAN's conductance by at most 1.1%, its excess energy by 0.4% and its work function by 0.03 eV (0.7%). ", "lab_check": "The conductance hasn't been checked against measurements. The work functions missed our check, on 24 clean faces of ten elements, in films of 1.5 nm or more, against Derry, Kern and Worth's recommended values (as arXiv:1902.07811 quotes them). On average r²SCAN's were 0.28 eV (5.9%) off, PBEsol's 0.20 eV (4.2%) and RPBE's 0.41 eV (8.7%), mostly too low, where our mark was 5%. Their changes between faces were 38 to 43% off, against a mark of 35%, though about 89% had the right sign.", "results": {"r²SCAN": {"ballistic_conductance_along": {"[001]": {"in_quanta_of_2e2_over_h_per_nm_of_width": 5.3, "per_area_of_the_cross_section_per_fOhm_m2": 0.677, "the_bulk's_per_fOhm_m2": 0.988, "over_the_bulk's": 0.685, "over_the_bare_film's": 0.57, "quanta_with_the_chemical_potential_shifted_by_eV": {"-0.2": 5.02, "-0.1": 4.65, "+0.1": 6.45, "+0.2": 6.29}, "conductivity_over_the_bulk's_if_all_states_had_one_lifetime": 0.383}, "[1-10]": {"in_quanta_of_2e2_over_h_per_nm_of_width": 3.88, "per_area_of_the_cross_section_per_fOhm_m2": 0.495, "the_bulk's_per_fOhm_m2": 1.03, "over_the_bulk's": 0.482, "over_the_bare_film's": 0.581, "quanta_with_the_chemical_potential_shifted_by_eV": {"-0.2": 2.88, "-0.1": 3.19, "+0.1": 3.8, "+0.2": 2.75}, "conductivity_over_the_bulk's_if_all_states_had_one_lifetime": 0.194}}, "density_of_states_at_the_chemical_potential_per_eV_and_atom_of_the_conductor": 0.536, "the_bulk's_density_of_states": 0.391, "mean_of_the_two_faces'_work_functions_eV": 5.33, "adsorption_energy_eV_per_atom": 0.32}, "PBEsol": {"lengths_scaled_by": 1.0003, "ballistic_conductance_along": {"[001]": {"in_quanta_of_2e2_over_h_per_nm_of_width": 5.42, "per_area_of_the_cross_section_per_fOhm_m2": 0.692, "the_bulk's_per_fOhm_m2": 0.995, "over_the_bulk's": 0.695, "over_the_bare_film's": 0.576, "quanta_with_the_chemical_potential_shifted_by_eV": {"-0.2": 5.19, "-0.1": 4.73, "+0.1": 6.49, "+0.2": 6.29}, "conductivity_over_the_bulk's_if_all_states_had_one_lifetime": 0.379}, "[1-10]": {"in_quanta_of_2e2_over_h_per_nm_of_width": 3.86, "per_area_of_the_cross_section_per_fOhm_m2": 0.493, "the_bulk's_per_fOhm_m2": 1.03, "over_the_bulk's": 0.478, "over_the_bare_film's": 0.558, "quanta_with_the_chemical_potential_shifted_by_eV": {"-0.2": 3.17, "-0.1": 3.26, "+0.1": 3.43, "+0.2": 2.55}, "conductivity_over_the_bulk's_if_all_states_had_one_lifetime": 0.192}}, "density_of_states_at_the_chemical_potential_per_eV_and_atom_of_the_conductor": 0.597, "the_bulk's_density_of_states": 0.401, "mean_of_the_two_faces'_work_functions_eV": 5.32, "adsorption_energy_eV_per_atom": 0.32}, "RPBE": {"lengths_scaled_by": 1.0186, "ballistic_conductance_along": {"[001]": {"in_quanta_of_2e2_over_h_per_nm_of_width": 5.32, "per_area_of_the_cross_section_per_fOhm_m2": 0.667, "the_bulk's_per_fOhm_m2": 0.966, "over_the_bulk's": 0.69, "over_the_bare_film's": 0.576, "quanta_with_the_chemical_potential_shifted_by_eV": {"-0.2": 5.06, "-0.1": 4.52, "+0.1": 6.36, "+0.2": 6.21}, "conductivity_over_the_bulk's_if_all_states_had_one_lifetime": 0.373}, "[1-10]": {"in_quanta_of_2e2_over_h_per_nm_of_width": 3.83, "per_area_of_the_cross_section_per_fOhm_m2": 0.48, "the_bulk's_per_fOhm_m2": 0.997, "over_the_bulk's": 0.481, "over_the_bare_film's": 0.545, "quanta_with_the_chemical_potential_shifted_by_eV": {"-0.2": 3.02, "-0.1": 3.13, "+0.1": 3.38, "+0.2": 2.58}, "conductivity_over_the_bulk's_if_all_states_had_one_lifetime": 0.191}}, "density_of_states_at_the_chemical_potential_per_eV_and_atom_of_the_conductor": 0.634, "the_bulk's_density_of_states": 0.425, "mean_of_the_two_faces'_work_functions_eV": 5.12, "adsorption_energy_eV_per_atom": 0.62}}, "agreement_on_the_conductance_per_area": {"[001]": {"range_across_methods_as_percent_of_their_mean": 4, "it_is": "below the bulk's in every method"}, "[1-10]": {"range_across_methods_as_percent_of_their_mean": 3, "it_is": "below the bulk's in every method"}}, "inside_the_film": {"about": "In r²SCAN. The shares of the conductance along [001] weigh each state by its projections on the atoms' spheres, which favour d orbitals.", "layers": 3, "spacings_of_the_top_layers_in_the_bulk_and_here_A": [[2.023, 2.104], [2.023, 2.018]], "the_cover": {"atoms_per_nm2": 8.6, "height_over_the_conductor's_highest_atom_A": 0.6, "bonds_within_1.25_times_its_shortest_A": {"Al": [1.78, 1.78], "Ni": [1.79]}, "percent_of_the_conductance": 10.7}, "percent_of_the_conductance_by_layer_from_the_top": [["AlNi", 30.6], ["AlNi", 32.0], ["AlNi", 26.7]]}, "structure_in_r²SCAN": {"repeat_A": [[2.8616, 0.0, 0.0], [0.0, 4.0469, 0.0]], "currents'_directions": {"[001]": [1.0, 0.0, 0.0], "[1-10]": [0.0, 1.0, 0.0]}, "atoms_A": [["Al", 1.435, 1.945, 7.425], ["Ni", 0.005, -0.09, 7.514], ["Al", 1.435, -0.034, 9.394], ["Ni", 0.005, 1.965, 9.581], ["Al", 1.435, 1.79, 11.917], ["Ni", 0.005, -0.099, 11.266], ["N", 0.005, 2.666, 12.522]]}, "notes_on_the_results": {"doubts": ["In r²SCAN the cover is unstable to its molecules at this coverage."]}, "run_times": ["r²SCAN relaxation of a bulk crystal, in VASP, 2 runs (2 atoms): 11 to 27 s each on 16 vCPUs (AMD EPYC).", "r²SCAN bands of a bulk crystal, in VASP (2 atoms): 209 s on 16 vCPUs (AMD EPYC).", "PBEsol relaxation of a bulk crystal, in VASP, 2 runs (2 atoms): 7 to 8 s each on 16 vCPUs (AMD EPYC).", "PBEsol bands of a bulk crystal, in VASP (2 atoms): 84 s on 16 vCPUs (AMD EPYC).", "RPBE relaxation of a bulk crystal, in VASP, 2 runs (2 atoms): 8 to 10 s each on 16 vCPUs (AMD EPYC).", "RPBE bands of a bulk crystal, in VASP (2 atoms): 85 s on 16 vCPUs (AMD EPYC).", "PBEsol relaxation of a film, in VASP, 9 runs (6 to 7 atoms): 22 to 580 s each on 16 vCPUs (AMD EPYC, Intel Xeon).", "r²SCAN relaxation of a film, in VASP, 2 runs (6 to 7 atoms): 82 to 181 s each on 16 vCPUs (AMD EPYC).", "r²SCAN single point of a film, in VASP, 5 runs (6 to 7 atoms): 106 to 320 s each on 16 vCPUs (AMD EPYC, Intel Xeon).", "r²SCAN bands of a film, in VASP, 2 runs (6 to 7 atoms): 885 to 1,123 s each on 16 vCPUs (AMD EPYC).", "r²SCAN single point of a bulk crystal, in VASP (2 atoms): 75 s on 16 vCPUs (AMD EPYC).", "PBEsol bands of a film, in VASP, 2 runs (6 to 7 atoms): 297 to 514 s each on 16 vCPUs (AMD EPYC).", "PBEsol single point of a bulk crystal, in VASP (2 atoms): 38 s on 16 vCPUs (AMD EPYC).", "RPBE bands of a film, in VASP, 2 runs (6 to 7 atoms): 335 to 376 s each on 16 vCPUs (AMD EPYC, Intel Xeon).", "RPBE single point of a bulk crystal, in VASP (2 atoms): 42 s on 16 vCPUs (AMD EPYC).", "PBEsol relaxation of a film, in VASP, which ended unfinished (7 atoms): 835 s on 16 vCPUs (AMD EPYC).", "r²SCAN relaxation of a molecule, in VASP, 2 runs (2 atoms): 21 to 35 s each on 16 vCPUs (AMD EPYC).", "r²SCAN single point of a molecule, in VASP (2 atoms): 20 s on 16 vCPUs (AMD EPYC).", "PBEsol single point of a film, in VASP (6 atoms): 57 s on 16 vCPUs (AMD EPYC).", "PBEsol relaxation of a molecule, in VASP, 2 runs (2 atoms): 8 to 25 s each on 16 vCPUs (AMD EPYC, Intel Xeon).", "PBEsol single point of a molecule, in VASP (2 atoms): 11 s on 16 vCPUs (AMD EPYC).", "RPBE single point of a film, in VASP (6 atoms): 58 s on 16 vCPUs (AMD EPYC).", "RPBE relaxation of a molecule, in VASP, 2 runs (2 atoms): 7 to 18 s each on 16 vCPUs (AMD EPYC, Intel Xeon).", "RPBE single point of a molecule, in VASP (2 atoms): 19 s on 16 vCPUs (AMD EPYC)."]}